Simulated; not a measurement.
{"formula": "Ba2ErCl7", "space_group": "P2_1/c", "property": "band gap under pressure", "method": {"name": "r²SCAN+rVV10, from cells of slightly less and more volume with the shape and atoms relaxed, at 0 K", "program": "our DFT code", "known_error": "In our tests of r²SCAN on nine mostly stiff crystals without moments, the gap's dE/d ln V was on average 1.0 eV from the measured one and its dE/dP 7 meV per GPa, though a soft crystal's error per GPa can be many times that; none of those tests used our PAW files with 4f in the core."}, "notes": ["With 4f held in the core, the band edges are those of the other electrons, and the real crystal may have a 4f level between them.", "The remaining notes are on the crystal's structure and ground state.", "Er is calculated as trivalent, with its 4f electrons held in the core, so their moment and levels are left out. Its PAW file is pslibrary's, regenerated with an added f projector that was set by agreement with VASP.", "The gap in r²SCAN+rVV10 is usually too narrow, but the 4f levels that are left out, above all Pr's and Tb's, can really lie inside a wide gap, and make the real one narrower still."], "caution": "Some of these results are doubtful; see the notes after them.", "values": {"gap_slope_with_pressure_meV_per_GPa": -2.5, "gap_slope_with_log_volume_eV": 0.09, "least_direct_gap_slope_with_log_volume_eV": 0.02, "hydrostatic_bulk_modulus_GPa": 36.6}, "structure": {"cell": {"a": 6.74, "b": 15.465, "c": 10.463, "beta": 90.56}, "sites": [["Ba", "4e", 0.2363, 0.0611, 0.3238], ["Ba", "4e", 0.2366, 0.7201, 0.4506], ["Er", "4e", 0.283, 0.1268, 0.782], ["Cl", "4e", 0.0116, 0.2429, 0.3022], ["Cl", "4e", 0.0131, 0.105, 0.586], ["Cl", "4e", 0.2094, 0.5408, 0.2861], ["Cl", "4e", 0.2114, 0.1396, 0.0296], ["Cl", "4e", 0.3678, 0.5701, 0.6225], ["Cl", "4e", 0.5001, 0.2284, 0.2961], ["Cl", "4e", 0.4977, 0.6044, 0.9287]], "relaxed_in": "r²SCAN+rVV10", "starting_structure": "a measured one from the Crystallography Open Database"}, "ground_state": {"method": "r²SCAN+rVV10", "program": "our DFT code", "energy_above_hull_meV_per_atom": 0, "band_gap_eV": 5.4, "magnetic_order_without_4f_moments": "none"}, "notes_on_the_results": {"notes": ["With 2% less and more volume (steps of 0.02 in ln V), and the shape and atoms relaxed, the pressure changes by +0.77 and −0.70 GPa, which is a bulk modulus of 36.6 GPa. Each 1% of volume changes a by 0.51%, b by 0.21% and c by 0.28%, and the angles too.", "The r²SCAN+rVV10 gap changes by −2 meV when squeezed and by +2 meV when stretched, so dE/d ln V is 0.09 eV and dE/dP is −2.5 meV per GPa.", "The least direct gap changes by −1 meV when squeezed and by 0 meV when stretched, so its dE/d ln V is 0.02 eV and its dE/dP is −0.6 meV per GPa.", "A slope of under 1 eV in the volume is within the method's error, so even its sign is unsure.", "The remaining notes are on the crystal's structure and ground state.", "Learned potentials relaxed some other structures of this formula and put them higher, and DFT didn't calculate them, so one may still be lower."]}, "run_times": {"this_property": ["Our DFT code, r²SCAN+rVV10 relaxation in a fixed cell, 7 runs (40 atoms, 36 k-points): from 30 s (1 step) to 2.0 min (5 steps) on 16 vCPUs, summing to 11 min.", "Our DFT code, r²SCAN+rVV10 single point with band energies, 3 runs (40 atoms, 12 k-points, bands at 24 k-points): 27 to 32 s each on 16 vCPUs (Intel Xeon), summing to 87 s.", "Together these used 3.2 vCPU-hours."]}}